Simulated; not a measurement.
{"formula": "CsYCdSe3", "space_group": "Cmcm", "property": "Bader charges", "method": {"name": "r²SCAN+rVV10, with Bader's analysis of the density", "program": "our DFT code", "known_error": "In our tests on over 100 crystals, our DFT code's and VASP's mean charges of an element differed by 0.01 e in the median, and by about 0.3 e at most, in perchlorates, where our DFT code's match a calculation with all the electrons."}, "notes": ["Sites are numbered by element in the order of the structure's list, and are given only where an element's atoms differ by 0.05 e or more.", "A Bader charge is not an oxidation state: in a salt it's usually smaller, and in an alloy it also counts how the atoms share the space.", "Our own script averages the atoms' charges, and gives any maximum of the density on a bond between two like atoms of a non-metal or metalloid to those atoms.", "The remaining notes are on the crystal's structure and ground state.", "The gap in r²SCAN+rVV10 is typically 20 to 30% too narrow, by our tests."], "values": {"mean_charges_e": {"Cs": 0.81, "Y": 1.98, "Cd": 0.65, "Se": -1.15}, "charges_of_unlike_sites_e": {"Se1": -1.11, "Se2": -1.16}, "mean_basin_volumes_Å3": {"Cs": 37.9, "Y": 15.3, "Cd": 20.0, "Se": 37.7}}, "structure": {"cell": {"a": 4.247, "b": 15.82, "c": 11.094}, "sites": [["Cs", "4c", 0, 0.2571, 0.25], ["Y", "4a", 0, 0, 0], ["Cd", "4c", 0, 0.5431, 0.25], ["Se", "4c", 0, 0.9407, 0.25], ["Se", "8f", 0, 0.379, 0.5444]], "relaxed_in": "r²SCAN+rVV10", "starting_structure": "a measured one from the Crystallography Open Database"}, "ground_state": {"method": "r²SCAN+rVV10", "program": "our DFT code", "energy_above_hull_meV_per_atom": 0, "magnetic_order": "none"}, "run_times": {"this_property": ["Our DFT code, r²SCAN+rVV10 single point with Bader charges (12 atoms, 120 k-points): 32 s on 4 vCPUs (AMD EPYC)."]}}